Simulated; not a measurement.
{"formula": "La8PdGe5", "space_group": "I-4", "property": "plasma frequency and Fermi velocity", "method": {"name": "r²SCAN", "program": "The DFT code and BoltzTraP2 26.3.1", "known_error": "In our tests on 28 metals, its plasma frequencies missed the measured ones by 13% in the median and were mostly too high, most of all in the magnets Fe and FeSn, at 1.7 and 2.6 times the measured."}, "notes": ["BoltzTraP2 interpolated the bands from 537 irreducible k-points. The sums over the Fermi surface are at 300 K, without spin–orbit coupling. The plasma frequency is Drude's, unscreened. All electrons are taken to have one mean free path λ, which isn't calculated. Correlations that make electrons heavier are left out."], "values": {"plasma_frequency_eV": 0.6, "rms_fermi_velocity_1e5_m_per_s": 1.35, "resistivity_times_mean_free_path_1e-16_ohm_m2": 198, "lowest_plasma_frequency_eV": 0.51, "highest_plasma_frequency_eV": 0.64, "resistivity_times_mean_free_path_along_best_axis_1e-16_ohm_m2": 170, "resistivity_times_mean_free_path_along_worst_axis_1e-16_ohm_m2": 296}, "structure": {"cell": {"a": 9.271, "c": 9.539}, "sites": [["La", "8g", 0.0652, 0.3095, 0.9419], ["La", "8g", 0.07, 0.185, 0.3165], ["Pd", "2a", 0, 0, 0], ["Ge", "2c", 0, 0.5, 0.25], ["Ge", "8g", 0.1224, 0.2513, 0.6262]], "relaxed_in": "r²SCAN", "starting_structure": "a calculated one from the Alexandria database"}, "ground_state": {"method": "r²SCAN", "program": "dft", "energy_above_hull_meV_per_atom": 31, "magnetic_order": "none"}, "notes_on_the_results": {"notes": ["The plasma frequency is 0.64 eV in the ab plane and 0.51 along c, with a root mean square of 0.60. On their own k-mesh, these sums have 0.22 states per eV and atom at the Fermi level.", "The resistivity times λ is 170 × 10⁻¹⁶ Ω m² in the ab plane and 296 along c, with a harmonic mean of 198."]}, "run_times": {"this_property": ["r²SCAN single point with band energies, 7 runs (14 atoms, 108 k-points): from 19 s (bands at 32 k-points) to 95 s (bands at 537 k-points) on 16 vCPUs (AMD EPYC), summing to 7.2 min.", "BoltzTraP2, band interpolation and Boltzmann transport, 4 runs (14 atoms, 6 bands): from 2 s (32 irreducible k-points) to 3 s (537 irreducible k-points) on 4 vCPUs (AMD EPYC), summing to 10 s.", "Together these used 1.9 vCPU-hours."]}}